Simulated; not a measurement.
{"formula": "LaMnRhSi2", "space_group": "I-4m2", "property": "magnetocrystalline anisotropy and orbital moments", "method": {"name": "r²SCAN with spin–orbit coupling, in the projected form, by second variation, summed by tetrahedra", "program": "dft", "known_error": "On 20 ferromagnetic metals in our tests, given their measured structures and orders, it had the measured easy direction for 16 and the anisotropy constant within a factor of two for 10, but another order can reverse its sign. r²SCAN has no unique form for spins that can tilt. On 60 random magnets with small cells, in the DFT code but with smearing, older PAW data and coarser k-meshes, the spin–orbit part in its multicollinear form, which we trust less, differed from the projected form's by a median of 21%, and had the other sign for 6. In the projected form, second variation came within 10% of self-consistent runs for 56 of the 58 of those that had both."}, "notes": ["These values belong to the calculated collinear order, which may well not be the real one, and another order would have others.", "In the calculated order, spins are opposed in half of the Mn–Mn pairs at 4.11 Å and in all at 5.82 Å. The real crystal's pattern can be another.", "The anisotropy is for 0 K, and includes the dipolar energy. We haven't tested the orbital moments against measurements.", "The remaining notes are on the crystal's structure and ground state.", "r²SCAN can give a metal moments that are too large, or that the real one lacks, and can choose the wrong order."], "caution": "Some of these results are doubtful; see the notes after them.", "values": {"anisotropy_constant_MJ_per_m3": 0.0038, "anisotropy_energy_meV_per_magnetic_atom": 0.0021, "easy_axis": "[1 0 −0.23]", "hard_axis": "[302]", "direction_is_clear_of_the_k_point_error": false, "orbital_moments_μB": {"spins along [1 0 −0.23]": {"Mn": 0.019, "Rh": -0.007}, "spins along b": {"Mn": 0.019, "Rh": 0.002}}}, "structure": {"cell": {"a": 4.113, "c": 10.518}, "sites": [["La", "2a", 0, 0, 0], ["Mn", "2c", 0, 0.5, 0.25], ["Rh", "2d", 0, 0.5, 0.75], ["Si", "4e", 0, 0, 0.3786]], "relaxed_in": "r²SCAN", "starting_structure": "a calculated one, made by putting other elements into a structure from the Materials Project or the Crystallography Open Database and relaxing it with the learned potential PET-OMat"}, "ground_state": {"method": "r²SCAN", "program": "dft", "energy_above_hull_meV_per_atom": 0, "magnetic_order": "antiferromagnetic"}, "notes_on_the_results": {"notes": ["Spin–orbit coupling is added to the collinear state by second variation. In r²SCAN the spin moments within atomic spheres are Mn ±3.39; Si ±0.07 and 0.00 μB.", "The easiest direction comes out as [1 0 −0.23]. Spins along b cost 0.0021 meV per magnetic atom more, and along [302], the hardest, 0.0513. The barrier between the first two is K = 0.0038 MJ/m³, to within about 0.0183 from the k-points and how they are summed. K is too near its error, so which direction is easier isn't settled. The order has less symmetry than the crystal, and this is for the domain whose spins are reversed by the shortest step along a and kept by that along b.", "In meV per magnetic atom, the energy along b less that along [1 0 −0.23] is made of +0.0268 from spin–orbit coupling in second variation with smearing, +0.0101 from removing the smearing and −0.0347 from the dipolar fields between the atoms (without a sample's shape). Half the change in each element's spin–orbit energy is La +0.0277, Mn +0.0969, Rh −0.1115, Si +0.0114. That splits what two elements cause together equally between them, and would add up to the first part if second order were exact.", "Orbital moments are means over a site's atoms, projected on orthogonalised (Löwdin) atomic orbitals, in second variation, and positive where parallel to the atom's spin.", "The elements' parts nearly cancel, so second variation may be far off a self-consistent result.", "The dipolar part is summed over the spin density of the run without spin–orbit coupling. It leaves out each atom's field on itself, taking an atom to be all the points that lie nearest to it. With touching spheres as the atoms, it would be −0.0345 meV per magnetic atom, in place of −0.0347.", "In its projected form, r²SCAN sees the spin density only along the direction that is being tested, so a tilt of the spins away from that direction has no exchange field.", "The finest k-mesh has 1,920 points. The directions' energies are summed on it by tetrahedra, which have no smearing but converge more slowly with the k-mesh. The density, the spin and orbital moments and the elements' shares have a Gaussian smearing of 0.1 eV. The PAW data and the cutoff, of 528 eV, are the defaults of the DFT code.", "The remaining notes are on the crystal's structure and ground state.", "In its magnetic order, a distortion shifts atoms by up to 0.01 Å, which is averaged out in the structure that is given."]}, "run_times": {"this_property": ["r²SCAN single point (10 atoms, 240 k-points, spin-polarised): 2.2 min on 4 vCPUs (Intel Xeon).", "NumPy and SciPy, dipolar sum over the spin density: 13 s on 4 vCPUs (Intel Xeon).", "r²SCAN single point with force-theorem magnetic anisotropy, continued from the converged state (10 atoms, 240 k-points, 1,920-point k-mesh for the non-self-consistent bands, spin-polarised): 35 min on 4 vCPUs (Intel Xeon).", "Together these used 2.5 vCPU-hours."]}}